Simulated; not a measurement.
{"formula": "Mg7SiN6", "space_group": "Ibam", "property": "Seebeck coefficient against doping and temperature", "of": {"carriers": "electrons"}, "method": {"name": "Boltzmann equation at a constant relaxation time, on r²SCAN's bands with spin–orbit coupling", "program": "The DFT code and BoltzTraP2 26.3.1", "known_error": "In our only tests with gaps over 1 eV in r²SCAN, on three oxides and TiCoSb, whose gaps reach 2.2 eV, it fell short of all 14 measured coefficients, typically by a third."}, "notes": ["BoltzTraP2 interpolated the bands from 113 k-points that symmetry leaves distinct, and misses further points near the edges by about 3 meV.", "Each mass is that of one parabolic band with as many electrons and the same conductivity or Seebeck coefficient.", "The values without an axis are for grains of all orientations side by side.", "While one sign of carrier conducts, the coefficient depends on how the relaxation time changes with energy, and not on its length. The second set of values has scattering in proportion to the density of states, which in doped crystals missed measurements by more, nearly always falling short, and sometimes had the wrong sign.", "The highest power factor is sought among the dopings of 10¹⁷ to 10²¹ per cm³ that give the coefficient the carriers' own sign, and leave the Fermi level within 0.5 eV of the gap.", "Doping only moves the Fermi level in the static crystal's bands, which is crude at 10²¹ per cm³. Phonon drag and polarons are left out, and whether the crystal can be so doped or so heated isn't calculated.", "The remaining notes are on the crystal's structure and ground state.", "The gap in r²SCAN is typically 20 to 30% too narrow, by our tests."], "caution": "Some of these results are doubtful; see the notes after them.", "values": {"net_doping_per_cm3": [1e+18, 1e+19, 1e+20, 1e+21], "seebeck_coefficient_microvolt_per_K": {"300 K": [-329, -149, -41, null], "600 K": [-421, -229, -81, null], "900 K": [-476, -282, -115, null]}, "seebeck_coefficient_with_scattering_by_density_of_states_microvolt_per_K": {"300 K": [-278, -108, -20, null], "600 K": [-367, -179, -43, null], "900 K": [-419, -226, -67, null]}, "seebeck_coefficient_by_axis_microvolt_per_K": {"a": {"300 K": [-329, -148, -41, null], "600 K": [-420, -228, -79, null], "900 K": [-475, -280, -113, null]}, "b": {"300 K": [-329, -149, -41, null], "600 K": [-421, -229, -80, null], "900 K": [-476, -282, -115, null]}, "c": {"300 K": [-330, -149, -42, null], "600 K": [-422, -230, -82, null], "900 K": [-478, -284, -118, null]}}, "conductivity_over_relaxation_time_1e18_per_ohm_m_s": {"300 K": [0.098, 0.95, 8.2, null], "600 K": [0.092, 0.91, 8.0, null], "900 K": [0.087, 0.86, 7.7, null]}, "conductivity_over_relaxation_time_by_axis_1e18_per_ohm_m_s": {"a": {"300 K": [0.094, 0.91, 7.7, null], "600 K": [0.088, 0.86, 7.5, null], "900 K": [0.082, 0.81, 7.2, null]}, "b": {"300 K": [0.092, 0.9, 7.7, null], "600 K": [0.087, 0.85, 7.5, null], "900 K": [0.082, 0.81, 7.2, null]}, "c": {"300 K": [0.11, 1.0, 9.1, null], "600 K": [0.1, 1.0, 8.9, null], "900 K": [0.096, 0.95, 8.7, null]}}, "fermi_level_above_the_conduction_band_bottom_eV": {"300 K": [-0.03, 0.05, 0.25, null], "600 K": [-0.12, 0.01, 0.24, null], "900 K": [-0.24, -0.05, 0.22, null]}, "conductivity_mass_in_electron_masses": {"300 K": [0.29, 0.3, 0.34, null], "600 K": [0.31, 0.31, 0.35, null], "900 K": [0.32, 0.33, 0.37, null]}, "seebeck_mass_in_electron_masses": {"300 K": [0.28, 0.28, 0.3, null], "600 K": [0.28, 0.29, 0.3, null], "900 K": [0.29, 0.29, 0.31, null]}, "highest_power_factor_over_relaxation_time_1e10_W_per_m_K2_s": {"300 K": 2.1, "600 K": 5.8, "900 K": 10}, "doping_at_that_power_factor_per_cm3": {"300 K": 1e+19, "600 K": 4e+19, "900 K": 7e+19}, "seebeck_coefficient_at_that_power_factor_microvolt_per_K": {"300 K": -136, "600 K": -135, "900 K": -136}, "gap_of_these_bands_eV": 2.23}, "structure": {"cell": {"a": 5.448, "b": 10.198, "c": 11.398}, "sites": [["Mg", "4a", 0, 0, 0.25], ["Mg", "8j", 0.2174, 0.0427, 0], ["Mg", "16k", 0.1057, 0.2712, 0.1202], ["Si", "4b", 0.5, 0, 0.25], ["N", "8j", 0.1291, 0.8449, 0], ["N", "16k", 0.1938, 0.3945, 0.3279]], "relaxed_in": "r²SCAN", "starting_structure": "a calculated one from the Alexandria database"}, "ground_state": {"method": "r²SCAN", "program": "dft", "energy_above_hull_meV_per_atom": 83, "magnetic_order": "none"}, "notes_on_the_results": {"notes": ["The bands have a gap of 2.23 eV, against a gap of 2.23 eV without spin–orbit coupling.", "Within 0.3 eV of their bottom, the conduction bands have minima at Γ (one valley).", "A null Seebeck coefficient at one doping is where the Fermi level would lie over 0.5 eV beyond the gap, which wasn't calculated."]}, "run_times": {"this_property": ["r²SCAN+SOC single point with band energies, 3 runs (28 atoms, 45 k-points): from 16 s (bands at 27 k-points) to 63 s (bands at 91 k-points) on 16 vCPUs (AMD EPYC), summing to 1.7 min.", "BoltzTraP2, band interpolation and Boltzmann transport (28 atoms, 13 bands, 113 irreducible k-points): 3 s on 4 vCPUs (AMD EPYC).", "BoltzTraP2, band interpolation and search for valleys (28 atoms, 13 bands, 113 irreducible k-points): 2 s on 4 vCPUs (AMD EPYC).", "Together these used 27 vCPU-minutes."]}}